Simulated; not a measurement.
{"formula": "K2YGaBr6", "space_group": "R3", "property": "effective masses", "method": {"name": "r²SCAN+rVV10 without spin–orbit coupling or phonons, as the bare bands' conductivity masses, averaged over each edge's carriers at 300 K", "program": "The DFT code and BoltzTraP2 26.3.1", "known_error": "In our tests against HSE06 with spin–orbit coupling, r²SCAN's mean masses were 8% off for the electrons of 12 semiconductors and 13% off for the holes of nine, which were mostly too light."}, "notes": ["A carrier's mass is the harmonic mean over directions.", "The distance to the next band is the least at one k-point, among the states within 0.1 eV of the edge.", "Coordinates of k are in the reciprocal axes of the conventional cell.", "The remaining notes are on the crystal's structure and ground state.", "The gap of a halide in r²SCAN+rVV10 is typically 25 to 35% too narrow, by our tests."], "structure": {"cell": {"a": 7.928, "c": 19.338}, "sites": [["K", "3a", 0, 0, 0], ["K", "3a", 0, 0, 0.4873], ["Y", "3a", 0, 0, 0.7077], ["Ga", "3a", 0, 0, 0.2148], ["Br", "9b", 0.0125, 0.4063, 0.4519], ["Br", "9b", 0.0741, 0.7082, 0.2867]], "relaxed_in": "r²SCAN+rVV10", "starting_structure": "a calculated one from the Alexandria database"}, "values": {"electron_mass_mₑ": 1.1, "electron_masses_by_direction_mₑ": {"in the ab plane": 1.1, "along c": 0.94}, "electron_density_of_states_mass_mₑ": 2.5, "effective_density_of_conduction_states_at_300_K_per_cm3": 9.9e+19, "conduction_bottom_at": "zone-boundary point k = (0.5, 0, 0.5)", "distance_to_the_next_conduction_band_eV": 0.19, "hole_mass_mₑ": 1.4, "hole_masses_by_direction_mₑ": {"in the ab plane": 1.1, "along c": 2.2}, "hole_density_of_states_mass_mₑ": 1.5, "effective_density_of_valence_states_at_300_K_per_cm3": 4.5e+19, "valence_top_at": "zone-boundary point k = (0, 0, 1.5)", "distance_to_the_next_valence_band_eV": 1.21}, "ground_state": {"method": "r²SCAN+rVV10", "program": "dft", "energy_above_hull_meV_per_atom": 78, "magnetic_order": "none"}, "run_times": {"this_property": ["r²SCAN+rVV10 single point with band energies (10 atoms, 3×3×3 k-mesh, bands at 30 k-points): 29 s on 4 vCPUs (Intel Xeon).", "r²SCAN+rVV10 single point with band energies, 4 runs (10 atoms, 3×3×3 k-mesh): from 18 s (bands at 217 k-points) to 28 s (bands at 260 k-points) on 16 vCPUs (Intel Xeon), summing to 95 s.", "BoltzTraP2, band interpolation and Boltzmann transport (10 atoms, 4 bands, 479 irreducible k-points): 5 s on 4 vCPUs (AMD EPYC).", "Together these used 28 vCPU-minutes."]}}